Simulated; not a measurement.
{"formula": "Ba2YTaO6", "space_group": "Fm-3m", "property": "point defect", "of": {"defect": "O vacancy"}, "method": {"name": "HSE06 supercell at one k-point, with the atoms held where r²SCAN left them after a search in PBEsol, and corrected for its size", "program": "VASP 6.6.1, with our DFT code for the band gap and the permittivities, and pydefect 0.10.1 for the correction", "known_error": "Seven anion vacancies' levels were 0.5 eV from measured ones on average."}, "notes": ["Charges from +2 to 0 were calculated, in a supercell of 60 atoms whose images lie 10.4 Å apart. There, at one mean-value k-point, away from Γ, VASP relaxed seven defect structures with PBEsol, and then, with r²SCAN, the best at each charge that the defect held. A relaxation stops, often at its first step in the second functional, once it is predicted to gain under 4 meV more in the first or 8 meV in the second, and that gain is counted. One that runs out of steps may have up to 50 meV left. The size correction (after Kumagai and Oba) uses a static permittivity of 44.", "In such a compound of Ta, HSE06's gap may be too wide as well as too narrow, and the levels' depths err with it.", "The remaining notes are on the crystal's structure and ground state.", "In a wide-gap oxide of Ti, V, Nb, Ta, Mo or W, the gap in r²SCAN is typically 0 to 15% below the measured edge of absorption, by our tests."], "caution": "Some of these results are doubtful; see the notes after them.", "values": {"host_band_gap_eV": 4.96, "stable_charges": [2, 1, 0], "further_charges_may_be_stable": true, "transition_levels": [{"charges": "+2/+1", "above_valence_band_eV": 3.35, "below_conduction_band_eV": 1.61}, {"charges": "+1/0", "above_valence_band_eV": 4.16, "below_conduction_band_eV": 0.8}]}, "structure": {"cell": {"a": 8.458}, "sites": [["Ba", "8c", 0.25, 0.25, 0.25], ["Y", "4a", 0, 0, 0], ["Ta", "4b", 0.5, 0.5, 0.5], ["O", "24e", 0.2643, 0, 0]], "relaxed_in": "r²SCAN", "starting_structure": "a calculated one from the Materials Project"}, "ground_state": {"method": "r²SCAN", "program": "our DFT code", "energy_above_hull_meV_per_atom": 0, "magnetic_order": "none"}, "notes_on_the_results": {"notes": ["The perfect crystal gains by a distortion that a defect or a carrier set off in another calculation, so it is probably unstable at 0 K, and these numbers are for the undistorted form.", "VASP then ran HSE06 on three of the defect's structures and on the perfect cell, with the atoms held. Those are the states that were stable in r²SCAN or might become so, and the hybrid hasn't tested any other charge. The valence-band top is the perfect cell's highest level, moved by r²SCAN's step from its k-point to the true top, and the gap of 5.0 eV is HSE06's by our DFT code. These values leave out spin–orbit coupling, which narrows the ground state's gap by 0.07 eV.", "As the Fermi level rises through the gap, the defect's charge goes from +2 to +1, then 0. (+2/+1) lies 3.35 eV above the valence-band top and 1.61 eV below the conduction-band bottom. (+1/0) lies 4.16 eV above the valence-band top and 0.80 eV below the conduction-band bottom. No negative state was found to be stable in the gap.", "Counting from the valence-band top, the study from r²SCAN's energies, in the same gap, has (+2/+1) at 3.34 eV; (+1/0) at 4.19 eV.", "At a charge of +2, its nearest Ta (at first 1.99 Å away) moves about 0.15 Å outwards, and its nearest Y (at first 2.24 Å away) moves about 0.1 Å outwards. At a charge of +1, with one unpaired electron and 49% of the atoms' spin on one Y and one Ta, its nearest Ta (at first 1.99 Å away) moves about 0.05 Å outwards, and its nearest Y (at first 2.24 Å away) moves by under 0.05 Å on average. At a charge of 0, its nearest Ta (at first 1.99 Å away) moves by under 0.05 Å on average, and its nearest Y (at first 2.24 Å away) moves about 0.05 Å inwards.", "No run was made at a negative charge, since the search stops where PBEsol shows no level of the defect's own for more electrons, so such a state isn't ruled out.", "Another form of this crystal is 1 meV per atom lower, so this one may be unstable to a distortion that this supercell can't hold."]}, "run_times": {"this_property": ["Our DFT code, HSE06 single point (10 atoms, 4×4×4 k-mesh): 15 s on 16 vCPUs (AMD EPYC).", "Our DFT code, r²SCAN single point with band energies (10 atoms, 5×5×5 k-mesh, bands at 4 k-points): 6 s on 4 vCPUs (AMD EPYC).", "Our DFT code, r²SCAN DFPT Γ-point phonons, permittivity and Born charges with their ground state (10 atoms, 4×4×4 k-mesh, further k-points of its own for the field's response): 40 s on 4 vCPUs (Intel Xeon).", "pydefect, finite-size charge corrections, 8 runs: 2 to 4 s each on 4 vCPUs (AMD EPYC), summing to 23 s.", "Its runs, timed or not, include those on the perfect crystal, and the semilocal search for the defect's structures."]}}